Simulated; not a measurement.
{"material": "amorphous Sb₁₄Se₆₄Te₁₃S₉", "family": "infrared chalcogenide glasses", "design": {"base": "Se", "second": "S", "second_percent": 9, "third": "Te", "third_percent": 13, "fourth": "Sb", "fourth_percent": 14}, "nominal_atomic_percent": {"S": 9.0, "Sb": 14.0, "Se": 64.0, "Te": 13.0}, "method": "One cell of this glass. A learned potential (a NEP) made a melt of about 100 atoms at 1400 K. The DFT code then cooled it on r²SCAN+rVV10's own forces, from 1200 to 300 K at 14 K/ps under 0.3 GPa, at Γ, with large-core PAW datasets, a cutoff of 300 eV, a smearing of 0.15 eV, steps of 7 fs and a loose convergence of the electrons. It then relaxed the atoms and the volume at 0 K, with its usual datasets. One cell's values scatter about the glass's. The load was chosen to bring six trial glasses near their measured densities when a learned potential cooled them. So fast a quench leaves more disorder than a real glass has, and the composition may really crystallise or unmix. The DFT code calculated the cells in r²SCAN+rVV10 at Γ, without spin. A cell counts as relaxed if no force is over 0.15 eV/Å. A learned potential proposes how the ions follow a strain or a field, and directions in which it slides are pinned. That can leave one cell's modulus a fifth too high. The moduli are Voigt's averages, an upper bound. Neighbours are counted within 0.4 Å of the sum of their covalent radii but not across four-membered rings, and their means are over the atoms. The mean bond length averages each kind of bond's median. The formation energy is from the elements' crystals, in the same build and at the same cutoff but on their own k-meshes, with no correction. The electrons' responses are plain r²SCAN's. ε∞ and the Born charges are by perturbation theory, on a shifted 2×2×2 mesh. The spectrum is the DFT code's, of independent electrons on a 2×2×2 mesh, with the empty bands raised by HSE06's shift. Tauc's line is fitted where α is 100,000 to 400,000 per cm. The index is at 1550 nm, from that spectrum alone. The index leaves out the defects' absorption, below the Tauc gap or under 0.25 eV in r²SCAN. From that cut up to the foot of the range of Tauc's fit, or to 0.2 eV above the cut if that is higher, ε₂ is capped by a curve of Tauc's form, (1 − cut/E)², which is scaled to meet the spectrum there, so that ε₂ falls to zero with no step. That shape is a choice. The cut, and the share of ε₂ that the cap keeps, are the whole glass's. A nearly gapless cell's index can be a fifth from the others'. In plain r²SCAN this cell's gap is 1.13 eV at Γ, but 0.98 eV on the spectrum's mesh, so a gap at Γ overstates its band gap.", "check_against_measurements": "None of these values has been checked against measurements.", "atoms_in_the_cell": {"S": 9, "Sb": 14, "Se": 64, "Te": 13}, "density_g_per_cm3": 4.601, "youngs_modulus_gpa": null, "mean_coordination": 2.16, "mean_bond_length_angstrom": 2.491, "formation_energy_ev_per_atom": -0.01, "static_dielectric_constant": 13.597, "refractive_index": 2.951, "tauc_gap_ev": 1.332, "bulk_modulus_gpa": null, "shear_modulus_gpa": null, "electronic_dielectric_constant": 8.817, "hse06_gap_between_levels_at_gamma_ev": 1.579, "failures": [], "structure_relaxed_by_dft": {"cubic_cell_side_angstrom": 14.646, "positions_angstrom": {"S": [[7.609, 11.497, 10.87], [9.589, 9.125, 1.183], [0.006, 9.926, 4.41], [7.45, 13.838, 8.19], [4.285, 1.04, 8.06], [6.437, 7.902, 7.405], [3.844, 6.189, 0.622], [5.841, 6.263, 6.275], [7.157, 1.736, 12.013]], "Sb": [[7.216, 4.05, 13.25], [10.852, 10.496, 8.888], [7.463, 12.216, 1.5], [9.608, 0.842, 1.072], [8.499, 5.548, 9.078], [11.193, 7.499, 2.073], [13.277, 14.487, 13.522], [1.503, 1.123, 7.005], [5.846, 14.579, 6.476], [4.891, 3.318, 7.175], [6.479, 11.584, 8.692], [5.816, 12.829, 11.93], [13.769, 11.589, 6.044], [4.951, 2.191, 11.119]], "Se": [[4.933, 12.266, 0.838], [10.229, 5.476, 0.75], [8.444, 8.009, 13.147], [3.43, 10.246, 4.115], [1.346, 12.043, 12.67], [4.95, 8.359, 8.981], [10.504, 2.469, 13.904], [2.045, 13.593, 5.655], [9.81, 7.076, 4.243], [1.974, 11.29, 0.195], [2.797, 1.941, 4.794], [3.395, 0.524, 14.161], [11.09, 8.65, 5.467], [1.504, 11.811, 7.151], [1.001, 7.382, 9.968], [6.988, 2.211, 6.058], [12.498, 6.155, 9.366], [0.76, 0.809, 11.388], [5.461, 7.401, 11.18], [12.182, 10.214, 12.695], [9.883, 2.941, 4.083], [4.517, 6.959, 2.534], [5.338, 10.901, 13.611], [2.901, 7.809, 14.02], [4.406, 0.807, 1.69], [2.159, 9.397, 10.064], [11.203, 8.932, 11.014], [9.726, 4.17, 10.821], [10.241, 4.075, 6.108], [13.713, 10.751, 2.579], [10.452, 11.757, 13.326], [14.293, 6.194, 4.434], [11.173, 12.732, 10.165], [9.309, 12.119, 5.981], [5.607, 11.031, 4.48], [11.134, 6.31, 13.381], [7.233, 3.286, 1.152], [7.24, 14.109, 3.317], [3.609, 6.522, 6.077], [14.346, 1.628, 0.45], [12.02, 2.68, 3.124], [4.604, 3.965, 12.997], [0.397, 10.31, 11.475], [0.519, 12.392, 1.669], [6.942, 9.103, 4.381], [13.556, 4.864, 7.758], [0.273, 6.514, 6.663], [8.229, 13.849, 14.223], [13.167, 5.15, 12.944], [10.616, 7.019, 8.265], [1.218, 2.865, 3.348], [6.481, 6.926, 13.895], [11.347, 1.04, 12.253], [10.867, 10.813, 4.597], [10.812, 2.377, 7.676], [9.289, 13.958, 4.556], [11.861, 14.096, 1.168], [5.003, 3.017, 1.887], [13.65, 1.549, 6.291], [5.605, 4.209, 9.518], [4.255, 12.26, 9.86], [1.509, 5.196, 3.413], [13.2, 9.914, 7.961], [2.258, 3.891, 9.668]], "Te": [[7.895, 8.024, 10.638], [12.607, 14.085, 8.533], [14.459, 5.419, 0.475], [0.596, 8.042, 0.505], [10.756, 11.373, 1.169], [1.874, 2.551, 14.091], [2.458, 5.795, 11.44], [6.805, 8.211, 1.942], [8.967, 2.137, 9.437], [12.951, 0.485, 4.058], [0.523, 13.689, 9.484], [2.996, 9.006, 6.311], [14.592, 2.915, 10.117]]}}, "notes_on_the_results": {"why_null": "Values of youngs_modulus_gpa, bulk_modulus_gpa and shear_modulus_gpa that aren't known to be sound are left out."}, "run_times": ["melt and quench on a learned NEP in LAMMPS, and an anneal on PET-MAD-S 1.6, of which only 4 hot melts are used here, 6 runs (100 atoms): 1,184 to 1,299 s each on 4 vCPUs (AMD EPYC).", "r²SCAN+rVV10 dynamics in the DFT code, for one of a quench's four stages, 16 runs (100 atoms): 268 to 467 s each on one H100.", "r²SCAN+rVV10 relaxation, 4 runs (100 atoms): 133 to 267 s each on 8 vCPUs (AMD EPYC).", "r²SCAN optical spectrum and HSE06 levels in the DFT code, 4 runs (100 atoms): 145 to 491 s each on 16 vCPUs (AMD EPYC, Intel Xeon).", "r²SCAN+rVV10 elastic constants in the DFT code, with the ions' moves proposed by the learned potential PET-MAD-S 1.6, 4 runs (100 atoms): 206 to 735 s each on 16 vCPUs (Intel Xeon).", "r²SCAN response to a field in the DFT code, 4 runs (100 atoms): 23 to 25 s each on one H100.", "r²SCAN+rVV10 force constants in the DFT code, along moves proposed by the learned potential PET-MAD-S 1.6, 4 runs (100 atoms): 151 to 232 s each on 16 vCPUs (AMD EPYC, Intel Xeon)."]}